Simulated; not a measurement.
{"formula": "Bi2O2Se", "space_group": "C2/c", "property": "point defect", "of": {"defect": "Pb on Bi's site"}, "method": {"name": "DD-RSH-CAM supercell at one k-point, with the atoms held where r²SCAN+rVV10 left them after a search in PBEsol, and corrected for its size", "program": "VASP 6.6.1, with our DFT code for the band gap and the permittivities, and pydefect 0.10.1 for the correction", "known_error": "Four deep acceptors' levels were 0.4 to 1.2 eV deeper than measured."}, "notes": ["Charges from +1 to −1 were calculated, in a supercell of 50 atoms whose images lie 9.7 Å apart. There, at one mean-value k-point, away from Γ, VASP relaxed nine defect structures with PBEsol, and then, with r²SCAN+rVV10, the best at each charge that the defect held. A relaxation stops, often at its first step in the second functional, once it is predicted to gain under 4 meV more in the first or 8 meV in the second, and that gain is counted. One that runs out of steps may have up to 50 meV left. The size correction (after Kumagai and Oba) uses a static permittivity of 26 to 99 by axis.", "Only the nearest neighbours are listed, so longer bonds may be left out.", "In our tests on nine oxides of Zn, Cd or main-group metals, DD-RSH-CAM's gap was always wider than the measured one, by 0.7 eV on average. So this gap may be too wide, and levels may lie nearer one edge or both than is given.", "The remaining notes are on the crystal's structure and ground state.", "Without spin–orbit coupling, the gap in r²SCAN+rVV10 of a compound of Pb, Bi or Po can be far wider than the real one, as it is in PbTe and Bi₂Te₃.", "With spin–orbit coupling a gap in r²SCAN+rVV10 is usually too narrow, so it needn't be nearer the real one than the gap without."], "caution": "The crystal's structure or ground state is in some doubt; see the notes after the results.", "structure": {"cell": {"a": 9.985, "b": 6.789, "c": 6.963, "beta": 123.51}, "sites": [["Bi", "8f", 0.1355, 0.1845, 0.1679], ["O", "8f", 0.1146, 0.0965, 0.4808], ["Se", "4e", 0, 0.576, 0.25]], "relaxed_in": "r²SCAN+rVV10", "starting_structure": "a calculated one from the Alexandria database"}, "values": {"host_band_gap_eV": 1.65, "stable_charges": [1, -1], "transition_levels": [{"charges": "+1/-1", "above_valence_band_eV": 0.91, "below_conduction_band_eV": 0.73}]}, "ground_state": {"method": "r²SCAN+rVV10", "program": "our DFT code", "energy_above_hull_meV_per_atom": 127, "magnetic_order": "none"}, "repeats": [{"of": "the study of a defect in DD-RSH-CAM", "report": ["Our DFT code repeated one DD-RSH-CAM run for each charge that counts, on the structure that was picked from VASP's runs, with its own PAW files. Counting from the valence-band top, it has (+1/−1) at 0.93 eV (0.91 eV). VASP's values are in brackets. The gap, the step from the supercell's k-point to the true valence-band top and the permittivity weren't repeated. Our DFT code's orbitals weren't examined, so VASP's runs decide which states count."], "run_times": {"this_calculation": ["Our DFT code, DD-RSH-CAM single point, 4 runs (50 atoms, 1 k-point): from 2.8 min (charged cell) to 8.4 min (spin-polarised) on 16 vCPUs, summing to 20 min.", "pydefect, finite-size charge corrections, 2 runs: 3 s each on 4 vCPUs (AMD EPYC).", "Our DFT code, r²SCAN+rVV10 single point with band energies (10 atoms, 100 k-points, bands at 26 k-points): 17 s on 4 vCPUs (Intel Xeon).", "Together these used 5.2 vCPU-hours."]}}], "notes_on_the_results": {"notes": ["VASP then ran DD-RSH-CAM on three of the defect's structures and on the perfect cell, with the atoms held. Those are the states that were stable in r²SCAN or might become so, and the hybrid hasn't tested any other charge. The valence-band top is the perfect cell's highest level, moved by r²SCAN's step from its k-point to the true top, and the gap of 1.6 eV is DD-RSH-CAM's by our DFT code. These values leave out spin–orbit coupling, which narrows the ground state's gap by 0.18 eV. DD-RSH-CAM's share of exact exchange falls from 100% at short range to 10% at long range, which is the inverse of the crystal's electronic permittivity, and is half way between at 0.4 Å.", "As the Fermi level rises through the gap, the defect's charge goes from +1 to −1. (+1/−1) lies 0.91 eV above the valence-band top and 0.73 eV below the conduction-band bottom. It takes more than one electron at once (negative U), and there the charge 0 lies 0.39 eV higher.", "Counting from the valence-band top, the study from r²SCAN+rVV10's energies, in HSE06's gap of 1.6 eV, has (+1/−1) at 0.76 eV. That puts (+1/−1) 0.85 eV below HSE06's conduction-band bottom.", "At a charge of −1, it has 4 O at 2.37 to 2.75 Å and 2 Se at 3.05 to 3.29 Å, where Bi had 4 O at 2.19 to 2.77 Å and 2 Se at 2.93 to 3.17 Å. At a charge of +1, it has 4 O at 2.32 to 2.88 Å and 1 Se at 3.16 Å, where Bi had 4 O at 2.19 to 2.77 Å and 2 Se at 2.93 to 3.17 Å (of which 1 Se is now 3.60 Å away), and one Se atom has moved 0.8 Å away from the defect's site, and two Se have formed a bond of 2.42 Å.", "Spin–orbit coupling is left out, and could move a level in the 6p shell of Pb by half an eV or more, though hardly one in its 6s shell. Not every starting structure settled in the search for a distortion that traps a hole at a charge of −1, so a lower state at a charge of 0 may have been missed.", "The remaining notes are on the crystal's structure and ground state.", "The crystal lies 127 meV per atom above another structure of this formula, one from the Materials Project in space group I4/mmm."]}, "run_times": {"this_property": ["Our DFT code, r²SCAN DFPT permittivity and Born charges with their ground state (10 atoms, 80 k-points, further k-points of its own for the field's response): 47 s on 16 vCPUs (AMD EPYC).", "Our DFT code, RPA@r²SCAN dielectric matrix at one q-point with its ground state (10 atoms, 4 k-points, 821 empty bands, 150 eV screening cutoff): 12 s on 16 vCPUs (AMD EPYC).", "Our DFT code, DD-RSH-CAM single point (10 atoms, 80 k-points): 70 s on 16 vCPUs (AMD EPYC).", "Our DFT code, DD-RSH-CAM's screened stand-in single point with band energies (10 atoms, 80 k-points, bands at 8 k-points): 2.5 min on 16 vCPUs (AMD EPYC).", "Our DFT code, r²SCAN single point, 2 runs (10 atoms): 6 s (48 k-points) and 16 s (6×6×6 k-mesh) on 4 vCPUs (AMD EPYC).", "Our DFT code, r²SCAN single point with band energies, 3 runs (10 atoms, 48 k-points): from 7 s (bands at 48 k-points) to 12 s (bands at 98 k-points) on 4 vCPUs (AMD EPYC), summing to 26 s.", "Our DFT code, HSE06 single point with band energies (10 atoms, 80 k-points, bands at 8 k-points): 2.4 min on 16 vCPUs (AMD EPYC).", "Our DFT code, r²SCAN single point with band energies (10 atoms, 100 k-points, bands at 4 k-points): 19 s on 4 vCPUs (AMD EPYC).", "Our DFT code, r²SCAN DFPT Γ-point phonons, permittivity and Born charges with their ground state (10 atoms, 80 k-points, further k-points of its own for the field's response): 72 s on 16 vCPUs (AMD EPYC).", "pydefect, finite-size charge corrections, 10 runs: 2 to 3 s each on 4 vCPUs, summing to 23 s.", "Its runs, timed or not, include those on the perfect crystal, and the semilocal search for the defect's structures."]}}